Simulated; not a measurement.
{"title": "SiH₂(g) + H* → SiH₃*, at a surface Si atom at a step's edge on H-covered 4H-SiC(000-1) with bilayer steps", "sort": "insertion in a surface bond", "process": "epitaxy on 4H-SiC from the vapour, or its doping, pretreatment or contamination", "equation": "SiH₂(g) + H* → SiH₃*", "surface": "H-covered 4H-SiC(000-1) with bilayer steps: the face that ends in C, with a strip of the top bilayer, four zigzag chains wide, that runs along ⟨11-20⟩ and repeats every eight. The slab is two atomic layers thinner between the strips. The site is at the edge that ends in atoms with one dangling bond each. At the other edge, a top atom of Si is bonded to the lower terrace, and one of C bears two H. The terraces are far narrower than an off-axis wafer's, and only one of the polytype's two sorts of bilayer is on top. Each dangling bond bears H. The site is a surface Si atom at a step's edge. In the equation, * marks a group on the surface.", "molecules": ["silylene"], "series": [{"series": "insertion in a surface bond, as the face changes (reaction: SiH₂(g) + H* → SiH₃*; crystal: 4H-SiC; cover of the other sites: H)", "what_changes": "the face", "here": "(000-1) with bilayer steps, at a surface Si atom at a step's edge"}, {"series": "insertion in a surface bond, as the reaction changes (crystal: 4H-SiC; face: (000-1) with bilayer steps; cover of the other sites: H; at a surface Si atom at a step's edge)", "what_changes": "the reaction", "here": "SiH₂(g) + H* → SiH₃*"}], "method": {"slab": "The slab has 6 atomic layers, and was built at the bulk's r²SCAN+rVV10 lattice constants. Its lowest two layers are held, as is the underside's ending of H. The top's reconstruction and cover were chosen, and weren't tested against others. For this record DFT relaxed all but the 96 held atoms of the slab's 232 (Si₈₀C₈₀H₇₂), in a periodic cell of 12.30 by 21.30 Å at 90° (2.62 nm²) that is 22.5 Å high.", "dft": "Plane-wave PAW DFT in our DFT code, with a cutoff of 510 eV (around which the plane waves fade out), the single k-point (0.25, 0.25), Gaussian smearing of 0.02 eV and a dipole correction. Each gas is one molecule in a box, at the same cutoff. Structures were converged on r²SCAN+rVV10's own forces, to 0.03 eV/Å unless a doubt says otherwise, by our optimiser, in which a learned potential only chooses the next point. Each energy is then a single point with a search for lower electronic states, magnetic ones included. The values in HSE06-D3(BJ), rev-vdW-DF2, RPBE and ωB97M-V are such single points on r²SCAN+rVV10's structures, and not those methods' own minima or saddles. RPBE has no dispersion term, so can put a state that dispersion binds, as it does a large adsorbed molecule, far too high.", "search": "Paths were searched with the potential PET-MAD (PET-MAD-S 1.6, learned from r²SCAN without spin), with D3(BJ) added. From 1 choice of reacting atoms it relaxed 105 poses with the bonds half made, tried to climb from 11 of them to saddles, and drove the bonds from 10 other starts, and found 21 paths, repeats included. 4 of the lowest paths were then tried in DFT. The record gives one that runs downhill from the gas if there is one, and otherwise the lowest, preferring those without side reactions. Each saddle has a negative curvature in DFT, and was followed down on both sides. A lower path, or another reaction altogether, may exist. Any barrier between the gas and the path's start wasn't searched for in DFT.", "clusters": "A value “on a cluster” is the slab's in ωB97M-V, plus the named method's less ωB97M-V's on C3H12Si2, which is cut from each structure around the reacting atoms, with H on its 7 cut bonds. A gas is its own cluster. Those runs are our DFT code's, all-electron and scalar-relativistic, with the functionals in x2c-TZVPPall with added diffuse functions, and with no counterpoise correction. CCSD(T) is on restricted Hartree–Fock orbitals, with a frozen core and frozen natural orbitals, in x2c-TZVPPall, and MP2 adds the step to x2c-QZVPPall with diffuse functions, without extrapolating. Whatever the cluster leaves out, such as most of a molecule's binding by dispersion, stays the hybrid's. As a test of the cut, the change from r²SCAN+rVV10 to ωB97M-V in the barrier differs by 0.00 eV between cluster and slab, or 3% of that value.", "zero_point_terms": "They are harmonic, from the vibrations of 10 atoms at and around the reacting bonds, with all the others held. Each is for r²SCAN+rVV10's own states, and needn't suit a method whose value is between others.", "warnings": "The optimiser's points go through the program's interface for dynamics, which can warn of a trajectory's energy whenever the search jumps to an unrelated structure. A real change of electronic state at a given structure shows against its single point, and is then listed as a doubt."}, "known_errors": ["This sort of step hasn't been checked against measurements. Where 17 of our saddles' energies from the gas were set against experiments, mostly for small molecules on silicon and metals, r²SCAN+rVV10 was off by 0.38 eV on average (70% of their mean size), and too low in 16. On the same structures the error was 0.30 eV (55%) in rev-vdW-DF2, 0.28 eV (51%) in RPBE.", "In 94 random steps of this kind, a second search with two to four times the tries found a path more than 0.1 eV lower, or one with no barrier, in 6, where barriers averaged 1.0 eV. Six slower ones hadn't ended, and neither search can find a mechanism that wasn't among its routes.", "On our structures, mostly of non-metals, VASP's single points repeated 133 of r²SCAN+rVV10's barriers to 0.008 eV on average (1% of their mean size), and 159 reaction energies to 0.012 eV (1%). A finer k-mesh moved such values by under 0.01 eV on average (under 1%), and by 0.17 eV at most.", "Energies are electronic ones, extrapolated to no smearing, with no zero-point, thermal or entropy terms and no spin–orbit coupling. They hold for this slab and coverage, and the slab's size wasn't varied for this case."], "doubts": ["Some of these results are doubtful; see the notes after them."], "reacting_bonds": {"site_and_mechanism": "the Si atom enters the Si–H bond", "bonds_to_form": ["Si233–Si19", "Si233–H231"], "bonds_to_break": ["Si19–H231"]}, "outcome": "One saddle was found on the path.", "values": [{"quantity": "barrier", "definition": "The energy of the saddle less that of the adsorbed complex. The path itself starts 0.04 eV above the latter, and no barrier between those two was calculated.", "eV": {"r²SCAN+rVV10": 0.18, "CCSD(T) on a cluster": 0.3, "HSE06-D3(BJ)": 0.23, "rev-vdW-DF2": 0.23, "RPBE": 0.24, "ωB97M-V": 0.33}, "agreement": "The slab's 4 methods with dispersion span 0.15 eV, or 83% of r²SCAN+rVV10's value.", "zero_point_term_to_add_eV": {"r²SCAN+rVV10": -0.02}}, {"quantity": "saddle's energy from the gas", "definition": "The energy of the saddle less that of the reactants apart. It's negative where the saddle lies below the gas's level.", "eV": {"r²SCAN+rVV10": -0.99, "CCSD(T) on a cluster": -0.63, "HSE06-D3(BJ)": -1.05, "rev-vdW-DF2": -0.84, "RPBE": -0.4, "ωB97M-V": -0.65}, "agreement": "The slab's 4 methods with dispersion agree on the sign, and span 0.40 eV, or 40% of r²SCAN+rVV10's value. RPBE, without dispersion, has the same sign as r²SCAN+rVV10.", "zero_point_term_to_add_eV": {"r²SCAN+rVV10": 0.07}}, {"quantity": "reverse barrier", "definition": "The energy of the saddle less that of the path's end.", "eV": {"r²SCAN+rVV10": 1.6, "CCSD(T) on a cluster": 1.75, "HSE06-D3(BJ)": 1.64, "rev-vdW-DF2": 1.54, "RPBE": 1.56, "ωB97M-V": 1.68}, "agreement": "The slab's 4 methods with dispersion span 0.14 eV, or 9% of r²SCAN+rVV10's value.", "zero_point_term_to_add_eV": {"r²SCAN+rVV10": -0.06}}, {"quantity": "adsorption energy", "definition": "The energy of the adsorbed complex less that of the reactants apart. It's negative where the gas binds, before it reacts. Only places near the reacting sites were searched.", "eV": {"r²SCAN+rVV10": -1.17, "CCSD(T) on a cluster": -0.92, "HSE06-D3(BJ)": -1.28, "rev-vdW-DF2": -1.07, "RPBE": -0.64, "ωB97M-V": -0.97}, "agreement": "The slab's 4 methods with dispersion agree on the sign, and span 0.31 eV, or 26% of r²SCAN+rVV10's value. RPBE, without dispersion, has the same sign as r²SCAN+rVV10.", "zero_point_term_to_add_eV": {"r²SCAN+rVV10": 0.1}}, {"quantity": "reaction energy", "definition": "The energy of the path's end less that of the reactants apart. It's negative where the step releases energy. The product is the minimum in which this path ends, and may not be the lowest.", "eV": {"r²SCAN+rVV10": -2.6, "CCSD(T) on a cluster": -2.38, "HSE06-D3(BJ)": -2.69, "rev-vdW-DF2": -2.38, "RPBE": -1.96, "ωB97M-V": -2.33}, "agreement": "The slab's 4 methods with dispersion agree on the sign, and span 0.36 eV, or 14% of r²SCAN+rVV10's value. RPBE, without dispersion, has the same sign as r²SCAN+rVV10.", "zero_point_term_to_add_eV": {"r²SCAN+rVV10": 0.14}}], "rate_constants": {"about": "log₁₀ of rates in s⁻¹ over one saddle at one site, by harmonic transition-state theory. Each takes its method's energies, and r²SCAN+rVV10's quantum vibrations of the atoms that the zero-point terms cover, with those under 50 cm⁻¹ raised to that. The spread is that of the methods with dispersion. It isn't the whole error, since tunnelling, other paths, anharmonic motion and the other atoms' entropy are left out. None is given where a barrier is too low for the theory, or from a molecule that the method binds by under 3kT. They haven't been checked against measurements, and aren't rates of growth or etching.", "tables": [{"of": "From the gas over the saddle. It's for a free site and an ideal gas at 1 Torr, and holds while adsorbed molecules mostly desorb again. None is given where they would mostly fill the site.", "rates": [{"celsius": 1100, "log10_per_second": {"r²SCAN+rVV10": null, "CCSD(T) on a cluster": 4.6, "HSE06-D3(BJ)": null, "rev-vdW-DF2": null, "RPBE": 3.7, "ωB97M-V": 4.7}}, {"celsius": 1350, "log10_per_second": {"r²SCAN+rVV10": null, "CCSD(T) on a cluster": 4.4, "HSE06-D3(BJ)": null, "rev-vdW-DF2": null, "RPBE": 3.7, "ωB97M-V": 4.4}}, {"celsius": 1600, "log10_per_second": {"r²SCAN+rVV10": null, "CCSD(T) on a cluster": 4.2, "HSE06-D3(BJ)": null, "rev-vdW-DF2": null, "RPBE": 3.6, "ωB97M-V": 4.3}}]}, {"of": "From the adsorbed complex over the saddle. The molecule can desorb instead, so this doesn't rank gases by how readily they react.", "rates": [{"celsius": 1100, "log10_per_second": {"r²SCAN+rVV10": 12.0, "CCSD(T) on a cluster": 11.6, "HSE06-D3(BJ)": 11.8, "rev-vdW-DF2": 11.8, "RPBE": 11.8, "ωB97M-V": 11.4}, "spread_in_decades": 0.6}, {"celsius": 1350, "log10_per_second": {"r²SCAN+rVV10": 12.1, "CCSD(T) on a cluster": 11.7, "HSE06-D3(BJ)": 11.9, "rev-vdW-DF2": 11.9, "RPBE": 11.9, "ωB97M-V": 11.6}, "spread_in_decades": 0.5}, {"celsius": 1600, "log10_per_second": {"r²SCAN+rVV10": 12.2, "CCSD(T) on a cluster": 11.8, "HSE06-D3(BJ)": 12.0, "rev-vdW-DF2": 12.0, "RPBE": 12.0, "ωB97M-V": 11.8}, "spread_in_decades": 0.4}]}, {"of": "Backwards from the path's end over the saddle.", "rates": [{"celsius": 1100, "log10_per_second": {"r²SCAN+rVV10": 7.4, "CCSD(T) on a cluster": 6.8, "HSE06-D3(BJ)": 7.3, "rev-vdW-DF2": 7.6, "RPBE": 7.6, "ωB97M-V": 7.1}, "spread_in_decades": 0.8}, {"celsius": 1350, "log10_per_second": {"r²SCAN+rVV10": 8.3, "CCSD(T) on a cluster": 7.8, "HSE06-D3(BJ)": 8.2, "rev-vdW-DF2": 8.5, "RPBE": 8.4, "ωB97M-V": 8.1}, "spread_in_decades": 0.7}, {"celsius": 1600, "log10_per_second": {"r²SCAN+rVV10": 9.0, "CCSD(T) on a cluster": 8.5, "HSE06-D3(BJ)": 8.9, "rev-vdW-DF2": 9.1, "RPBE": 9.1, "ωB97M-V": 8.7}, "spread_in_decades": 0.6}]}]}, "states": {"about": "All of these are r²SCAN+rVV10's, unless a key names another method. An atom's number is its place in the cell, and a bonded neighbour is any atom within about 1.3 times the sum of the covalent radii, which at a saddle can be a mere contact. Energies count from the surface before the step, with any arriving gas far away. An imaginary wavenumber is from DFT's curvature along a direction that the optimiser's model gave, so its size is a lower limit. Stiff vibrations are the harmonic ones above 1300 cm⁻¹, of the atoms around the reacting bonds alone. A slab's gap and edges are those of the whole thin slab at its k-points, surface states and underside included, so they aren't the material's own. Those points omit Γ, so they can overstate even the slab's gap, and serve only to compare states. Where a molecule has no bound empty level, its LUMO is a state of its box. The dipole is the whole cell's, and is positive where its positive end is on top.", "in_order": [{"state": "the surface before the step", "is": "a minimum", "lengths_Å": {"Si19–H231": 1.5}, "stiff_vibrations_per_cm": [2134, 3007, 3008], "bonded_neighbours_Å": {"Si19": "H231 1.50, C3 1.87, C2 1.87, C47 1.88", "H231": "Si19 1.50"}, "bader_charges_e": {"Si19": 2.88, "H231": -0.71}, "gap_eV": {"r²SCAN+rVV10": 3.29, "HSE06-D3(BJ)": 3.9}, "band_edges_from_the_vacuum_eV": {"r²SCAN+rVV10": {"highest_filled": -4.54, "lowest_empty": -1.25}, "HSE06-D3(BJ)": {"highest_filled": -4.94, "lowest_empty": -1.04}}, "dipole_e_Å": 2.49}, {"state": "the arriving gas", "is": "a molecule of SiH₂", "stiff_vibrations_per_cm": [2040, 2044], "bonded_neighbours_Å": {"Si233": "H235 1.52, H234 1.52"}, "bader_charges_e": {"Si233": 1.38}, "homo_lumo_gap_eV": {"r²SCAN+rVV10": 2.58, "HSE06-D3(BJ)": 3.01}}, {"state": "the adsorbed complex", "is": "a minimum off the path, the lowest that was found with the gas whole, which may lie at another site", "energy_eV": -1.17, "lengths_Å": {"Si233–H231": 1.66, "Si233–Si19": 3.02}, "stiff_vibrations_per_cm": [1791, 2017, 2039, 3029, 3031], "bonded_neighbours_Å": {"Si19": "H231 1.61, C3 1.85, C2 1.85, C47 1.87", "H231": "Si19 1.61, Si233 1.66", "Si233": "H234 1.52, H235 1.53, H231 1.66"}, "bader_charges_e": {"Si19": 2.83, "H231": -0.76, "Si233": 1.41, "sum over the atoms from the gas": 0.01}, "gap_eV": {"r²SCAN+rVV10": 3.11, "HSE06-D3(BJ)": 3.74}, "dipole_e_Å": 2.16}, {"state": "the path's start", "is": "a minimum", "energy_eV": -1.13, "lengths_Å": {"Si233–Si19": 2.82, "Si233–H231": 1.69, "Si19–H231": 1.59}}, {"state": "the saddle", "is": "a saddle", "energy_eV": -0.99, "lengths_Å": {"Si233–Si19": 2.43, "Si233–H231": 1.58, "Si19–H231": 1.92}, "angles_deg": {"H231–Si19–Si233": 40, "Si19–H231–Si233": 87}, "imaginary_wavenumber_per_cm": 479, "stiff_vibrations_per_cm": [1883, 2139, 2156, 3027, 3029], "bonded_neighbours_Å": {"Si19": "C3 1.86, C2 1.86, C47 1.92, Si233 2.43", "H231": "Si233 1.58", "Si233": "H234 1.50, H235 1.50, H231 1.58, Si19 2.43"}, "bader_charges_e": {"Si19": 2.63, "H231": -0.69, "Si233": 1.47, "sum over the atoms from the gas": 0.14}, "gap_eV": {"r²SCAN+rVV10": 3.26, "HSE06-D3(BJ)": 3.85}, "dipole_e_Å": 2.3}, {"state": "the path's end", "is": "a minimum", "energy_eV": -2.6, "lengths_Å": {"Si233–Si19": 2.39, "Si233–H231": 1.49, "Si19–H231": 3.41}, "stiff_vibrations_per_cm": [2174, 2179, 2197, 3004, 3004], "bonded_neighbours_Å": {"Si19": "C2 1.87, C3 1.88, C47 1.90, Si233 2.39", "H231": "Si233 1.49", "Si233": "H231 1.49, H235 1.49, H234 1.49, Si19 2.39"}, "bader_charges_e": {"Si19": 2.31, "H231": -0.69, "Si233": 1.88, "sum over the atoms from the gas": 0.5}, "gap_eV": {"r²SCAN+rVV10": 3.28, "HSE06-D3(BJ)": 3.89}, "dipole_e_Å": 2.36}]}, "structures": {"about": "Positions in Å of the reacting groups and the atoms that hold them, with the vacuum along +z. The slab is periodic in its plane, so two bonded atoms may be printed a cell apart. The minima and saddles are r²SCAN+rVV10's.", "the path's start": "C2 4.60 9.73 13.12; C3 7.70 9.73 13.12; Si19 6.15 8.93 12.52; C47 6.15 8.87 10.64; H231 6.15 7.37 12.85; Si233 6.14 6.91 14.48; H234 5.03 6.00 13.99; H235 7.26 6.00 14.01", "the saddle": "C2 4.59 9.75 13.13; C3 7.72 9.76 13.12; Si19 6.15 8.90 12.61; C47 6.15 8.86 10.69; H231 6.07 6.98 12.59; Si233 6.16 7.04 14.17; H234 4.92 6.21 14.24; H235 7.30 6.07 14.12", "the path's end": "C2 4.60 9.75 13.12; C3 7.70 9.75 13.12; Si19 6.15 8.86 12.55; C47 6.15 8.86 10.65; H231 6.06 5.53 13.26; Si233 6.15 6.87 13.89; H234 5.00 6.98 14.83; H235 7.38 6.88 14.73"}, "notes_on_the_results": {"doubts": ["The single point of the arriving gas has a force of 0.24 eV/Å, where the run that made its structure had 0.01."]}, "run_times": ["relaxations with the learned potential PET-MAD and D3(BJ) (232 atoms): 38 s on 8 vCPUs (Intel Xeon).", "search for the step's paths with the learned potential PET-MAD and D3(BJ) (235 atoms): 4,151 s on 16 vCPUs (AMD EPYC).", "r²SCAN+rVV10 relaxation in our DFT code, with the learned potential PET-MAD choosing the steps, 3 runs (232 to 235 atoms): 75 to 158 s each on 16 vCPUs (AMD EPYC).", "r²SCAN+rVV10 single point in our DFT code, with a search for lower electronic states, 6 runs (232 to 235 atoms): 144 to 325 s each on 16 vCPUs (AMD EPYC).", "r²SCAN+rVV10 relaxation of a molecule in our DFT code, with the learned potential PET-MAD choosing the steps (3 atoms): 16 s on 8 vCPUs (AMD EPYC).", "r²SCAN+rVV10 single point of a molecule in our DFT code, with a search for lower electronic states (3 atoms): 55 s on 8 vCPUs (AMD EPYC).", "r²SCAN+rVV10 search for saddles and their ends in our DFT code, with the learned potential PET-MAD choosing the steps (235 atoms): 1,433 s on 16 vCPUs (AMD EPYC).", "rev-vdW-DF2 single point of a molecule in our DFT code, with a search for lower electronic states (3 atoms): 14 s on 8 vCPUs (AMD EPYC).", "RPBE single point of a molecule in our DFT code, with a search for lower electronic states (3 atoms): 8 s on 8 vCPUs (AMD EPYC).", "HSE06-D3(BJ) single point of a molecule in our DFT code, with a search for lower electronic states (3 atoms): 20 s on 8 vCPUs (AMD EPYC).", "ωB97M-V single point of a molecule in our DFT code, with a search for lower electronic states (3 atoms): 45 s on 8 vCPUs (AMD EPYC).", "rev-vdW-DF2 single point in our DFT code, with a search for lower electronic states (232 atoms): 79 s on 16 vCPUs (AMD EPYC).", "RPBE single point in our DFT code, with a search for lower electronic states (232 atoms): 70 s on 16 vCPUs (AMD EPYC).", "HSE06-D3(BJ) single point in our DFT code, with a search for lower electronic states (232 atoms): 25 s on one H200.", "ωB97M-V single point in our DFT code, with a search for lower electronic states (232 atoms): 76 s on one H200.", "rev-vdW-DF2 single points on 3 structures in our DFT code, with a search for lower electronic states (235 atoms): 330 s on 16 vCPUs (AMD EPYC).", "RPBE single points on 3 structures in our DFT code, with a search for lower electronic states (235 atoms): 326 s on 16 vCPUs (AMD EPYC).", "HSE06-D3(BJ) single points on 3 structures in our DFT code, with a search for lower electronic states (235 atoms): 75 s on one H200.", "ωB97M-V single points on 3 structures in our DFT code, with a search for lower electronic states (235 atoms): 239 s on one H200.", "r²SCAN+rVV10 force constants by finite differences in our DFT code, 4 runs (232 to 235 atoms): 612 to 1,430 s each on 16 vCPUs (AMD EPYC, Intel Xeon).", "r²SCAN+rVV10 force constants by finite differences in our DFT code (3 atoms): 43 s on 8 vCPUs (AMD EPYC).", "single points of a molecule or a capped cluster in HSE06-D3(BJ), ωB97M-V, r²SCAN+rVV10, in a triple-zeta basis, in our DFT code, 5 runs (3 to 17 atoms): 4 to 13 s each on 8 vCPUs (AMD EPYC, Intel Xeon).", "CCSD(T) of a molecule or a capped cluster in a triple-zeta basis, with MP2 in a quadruple-zeta one, in our DFT code, 5 runs (3 to 17 atoms): 5 to 89 s each on 8 vCPUs (AMD EPYC)."]}